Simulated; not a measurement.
{"formula": "Ba2W3O10", "space_group": "C2/m", "property": "surface energy and band edges", "of": {"face": "(0 0 1)", "termination": "half a plane of O, with WO2 at 0.18 Å beneath it as cut"}, "method": {"name": "r²SCAN+U (U = 3 eV on W) on a slab, with HSE06 for the band edges that are marked so", "program": "dft", "known_error": "Magnets with a gap are untested, and on ten faces of other crystals ionisation energies were on average 0.8 eV too low in r²SCAN and 0.4 eV off in HSE06, and up to 1.7 and 1.1 too low. No slab in those tests had a U."}, "notes": ["The slab was started in the crystal's magnetic order, and no other was tried at the face.", "The band edges are the crystal's own, and leave out the face's states in the gap.", "The moments are sizes, for each element's outermost atoms, however deep those lie. Each is within a sphere whose radius is about 0.4 of its atom's shortest bond, so a change in that bond at the face changes the value by that alone.", "The cut leaves half of one plane on each side, and a face that ends in a whole plane can have very different values.", "The cut breaks 21.1 Ba–O (2.76 to 3.00 Å) and 7.0 W–O (1.99 to 2.03 Å) bonds per nm², for the two new faces together.", "In the slab's middle, the orbitals that have a U started from the crystal's own filling. Near its faces they went on from a thinner slab's, which had started from that too. The free atoms were slightly shaken. The outer ions' other fillings weren't searched, and one may lie lower.", "The slab is bare and stoichiometric. A learned potential (PET-OMat) chose its cut and starting positions, from which r²SCAN+U relaxed it, with its middle held. A reconstruction may have been missed.", "The values leave out spin–orbit coupling.", "The remaining notes are on the crystal's structure and ground state.", "The gap in r²SCAN+U may be too narrow, but a U on Mo or W can also open a gap in a crystal that is really a metal.", "The magnetic orders were compared without spin–orbit coupling, which is strong on W, and can change which is lowest.", "r²SCAN+U can choose the wrong magnetic order, or give one to a crystal that really has none.", "A U can give moments to a compound with one d electron that really has none, as it does the metal SrVO₃, and VO₂, whose ions really pair."], "caution": "Some of these results are doubtful; see the notes after them.", "structure": {"cell": {"a": 18.548, "b": 6.134, "c": 7.816, "beta": 113.06}, "sites": [["Ba", "4i", 0.1084, 0, 0.7188], ["Ba", "4i", 0.2092, 0, 0.3151], ["W", "4g", 0, 0.247, 0], ["W", "4i", 0.3153, 0, 0.9794], ["W", "4i", 0.4187, 0, 0.5289], ["O", "4e", 0.25, 0.25, 0], ["O", "4h", 0, 0.2979, 0.5], ["O", "4i", 0.0227, 0, 0.1751], ["O", "4i", 0.2703, 0, 0.7314], ["O", "4i", 0.3684, 0, 0.2528], ["O", "4i", 0.473, 0, 0.7996], ["O", "8j", 0.1039, 0.2701, 0.0191], ["O", "8j", 0.143, 0.2722, 0.4763]], "relaxed_in": "r²SCAN+U (U = 3 eV on W)", "starting_structure": "a calculated one from the Alexandria database", "slab": {"atoms": 90, "thickness_A": 21.6, "surface_cell": {"a": 6.13, "b": 9.77, "gamma": 71.7}}}, "values": {"surface_energy_J_per_m2": 0.74, "ionisation_energy_eV": 4.96, "electron_affinity_eV": 3.74, "ionisation_energy_hse06_eV": 4.65, "electron_affinity_hse06_eV": 3.71, "gap_at_face_eV": 1.11, "filled_surface_states_above_valence_top_eV": 0.11, "tensile_surface_stress_averaged_over_directions_N_per_m": 1.0, "outer_atoms_move_out_from_slab_middle_A": {"O": 0.13}, "moment_within_spheres_of_topmost_atoms_μB": {"W": 0.0}, "their_moment_within_spheres_in_the_crystal_μB": {"W": 0.0}}, "ground_state": {"method": "r²SCAN+U", "program": "dft", "energy_above_hull_meV_per_atom": 41, "magnetic_order": "antiferromagnetic"}, "notes_on_the_results": {"notes": ["Relaxing moves O atoms by up to 1.2 Å, so the values are of a face that has rearranged, and may no longer end as it was cut.", "In HSE06 the crystal and the slab may have their open shells in different states, so its band edges are less sure.", "Another cut of this face gives 0.82 J/m², as the mean of its two sides.", "The remaining notes are on the crystal's structure and ground state.", "A U works against bonds between atoms of Mo or W, and favours moments in their place. In this crystal, atoms of Mo or W have moments, and their polyhedra share edges or faces. Not all such neighbours really bond. But if these do, their moments, their couplings and the gap may be false, and a form with shorter bonds may be more stable. An oxide may also seem much more stable than it is: of 36 with such moments, the U lowered the energy above the hull in 28, and by over 100 meV per atom in 11."]}, "run_times": {"this_property": ["The learned potential PET-OMat, first guess at the structure, which DFT may not use (30 atoms): 11 s on 4 vCPUs (AMD EPYC).", "The learned potential PET-OMat, screening and relaxations of candidate slabs, 4 runs: from 2.2 min (at most 96 atoms, 1 face) to 11 min (at most 96 atoms, 11 faces) on 16 vCPUs, summing to 23 min.", "r²SCAN+U single point, 15 runs (spin-polarised): from 16 s (60 atoms, 4 k-points, cell with vacuum) to 9.1 min (150 atoms, 9 k-points, cell with vacuum) on 16 vCPUs (AMD EPYC), summing to 28 min.", "r²SCAN+U relaxation in a fixed cell, 10 runs (spin-polarised): from 58 s (30 atoms, 36 k-points, 6 steps) to 4.9 min (90 atoms, 9 k-points, cell with vacuum, 7 steps) on 16 vCPUs (AMD EPYC), summing to 25 min.", "r²SCAN+U single point with band energies, 4 runs (spin-polarised): from 27 s (30 atoms, 36 k-points, bands at 1 k-point) to 4.9 min (90 atoms, 12 k-points, bands at 20 k-points, cell with vacuum) on 16 vCPUs (AMD EPYC), summing to 14 min.", "HSE06 single point with band energies, 2 runs (30 atoms, 36 k-points, bands at 4 k-points, spin-polarised): 2.0 to 2.3 min each on 32 vCPUs (AMD EPYC).", "PBEsol+U single point, 2 runs (30 atoms, 8 k-points, spin-polarised): 21 to 23 s each on 4 vCPUs (AMD EPYC).", "PBEsol+U search for the lowest filling of the orbitals (30 atoms, 8 k-points, spin-polarised, light settings): 1.9 min on 4 vCPUs (AMD EPYC).", "HSE06 single point, 2 runs (60 atoms, 4 k-points, spin-polarised, cell with vacuum): 88 min to 1.8 h each on 16 vCPUs (AMD EPYC).", "HSE06 single point, with its SCF unconverged, 2 runs (60 atoms, 4 k-points, spin-polarised, cell with vacuum): 14 to 42 min each on 16 vCPUs (AMD EPYC).", "Together these used 93 vCPU-hours.", "These runs were for 4 cuts of its faces together."]}}